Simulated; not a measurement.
{"formula": "Li2AuNpO6", "space_group": "C2/m", "property": "Mössbauer parameters", "of": {"nucleus": "197Au"}, "method": {"name": "r²SCAN", "program": "dft", "known_error": "Those of linear gold(I) were 11 to 38% too small, and those of square-planar gold(III) up to 1.9 mm/s off, most of all where the measured one is near zero."}, "notes": ["Spin–orbit coupling is left out, which can move the gradients at and beside Au and Np. In our tests it moved some heavy elements' by next to nothing, and Bi's in Bi₂Se₃ by over half.", "The remaining notes are on the crystal's structure and ground state.", "Where empty 5f levels set the gap, that in r²SCAN can be far narrower than a hybrid functional's, and we haven't tested it against measurement.", "With spin–orbit coupling a gap in r²SCAN is usually too narrow, so it needn't be nearer the real one than the gap without."], "structure": {"cell": {"a": 10.044, "b": 5.486, "c": 4.953, "beta": 112.61}, "sites": [["Li", "4i", 0.2593, 0, 0.8696], ["Au", "2a", 0, 0, 0], ["Np", "2d", 0, 0.5, 0.5], ["O", "4i", 0.332, 0, 0.5552], ["O", "8j", 0.0979, 0.2411, 0.8418]], "relaxed_in": "r²SCAN", "starting_structure": "a calculated one from the Alexandria database"}, "values": {"sites": {"Au": {"isomer_shift_mm_per_s": null, "quadrupole_splitting_mm_per_s": 1.32, "Vzz_1e21_V_per_m2": 11.9, "asymmetry": 0.55, "Vzz_axis": "at 89° to its shortest bond (to O)"}}}, "ground_state": {"method": "r²SCAN", "program": "dft", "energy_above_hull_meV_per_atom": 28, "magnetic_order": "none"}, "notes_on_the_results": {"notes": ["The parameters are for atoms at rest. Velocities are for the γ ray of 77.3 keV. The splitting has the sign of eQVzz, for the ground level's tabulated quadrupole moment Q of +547 mb (Stone, IAEA, INDC(NDS)-0833, 2021).", "At Au the isomer shift comes out as +1.40 mm/s.", "By Löwdin's projections in the DFT code, Au's d orbitals hold 8.96 electrons, and dxy + dx²−y² − (dxz + dyz)/2 − dz² is −0.70, with z along the axis of Vzz. These counts move charge from anions to cations, so they compare only between sites with like neighbours, and to about 0.03 electron. A positive imbalance makes Vzz more positive, but uneven p orbitals, which aren't counted, often outweigh it.", "The isomer shift is against a source in Pt, from the density at the nucleus by a straight line that is fitted to the measured shifts of 12 sites. It misses those by nearly a fifth of their range, so the shift isn't given as a value."]}, "run_times": {"this_property": ["r²SCAN single point with electric field gradients (10 atoms, 336 k-points): 32 s on 4 vCPUs (Intel Xeon).", "r²SCAN single point (10 atoms, 336 k-points): 45 s on 4 vCPUs (Intel Xeon).", "Together these used 5.1 vCPU-minutes."]}}